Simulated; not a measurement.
{"formula": "ScMgAu2Ga2", "space_group": "P-3m1", "property": "plasma frequency and Fermi velocity", "method": {"name": "r²SCAN", "program": "The DFT code and BoltzTraP2 26.3.1", "known_error": "In our tests on 28 metals, its plasma frequencies missed the measured ones by 13% in the median and were mostly too high, most of all in the magnets Fe and FeSn, at 1.7 and 2.6 times the measured."}, "notes": ["BoltzTraP2 interpolated the bands from 231 irreducible k-points. The sums over the Fermi surface are at 300 K, without spin–orbit coupling. The plasma frequency is Drude's, unscreened. All electrons are taken to have one mean free path λ, which isn't calculated. Correlations that make electrons heavier are left out."], "values": {"plasma_frequency_eV": 5.7, "rms_fermi_velocity_1e5_m_per_s": 7.92, "resistivity_times_mean_free_path_1e-16_ohm_m2": 13.0, "lowest_plasma_frequency_eV": 5.1, "highest_plasma_frequency_eV": 6.75, "resistivity_times_mean_free_path_along_best_axis_1e-16_ohm_m2": 9.77, "resistivity_times_mean_free_path_along_worst_axis_1e-16_ohm_m2": 15.5}, "structure": {"cell": {"a": 4.435, "c": 6.315}, "sites": [["Sc", "1a", 0, 0, 0], ["Mg", "1b", 0, 0, 0.5], ["Au", "2d", "1/3", "2/3", 0.2433], ["Ga", "2d", "1/3", "2/3", 0.7594]], "relaxed_in": "r²SCAN", "starting_structure": "a calculated one from the Alexandria database"}, "ground_state": {"method": "r²SCAN", "program": "dft", "energy_above_hull_meV_per_atom": 2, "magnetic_order": "none"}, "notes_on_the_results": {"notes": ["The plasma frequency is 5.10 eV in the ab plane and 6.75 along c, with a root mean square of 5.70. On their own k-mesh, these sums have 0.36 states per eV and atom at the Fermi level.", "The resistivity times λ is 15.5 × 10⁻¹⁶ Ω m² in the ab plane and 9.77 along c, with a harmonic mean of 13.0."]}, "run_times": {"this_property": ["r²SCAN single point with band energies, 2 runs (6 atoms, 525 k-points): 14 s (bands at 98 k-points) and 17 s (bands at 231 k-points) on 4 vCPUs (AMD EPYC).", "r²SCAN single point with band energies (6 atoms, 525 k-points, bands at 320 k-points): 9 s on 16 vCPUs (AMD EPYC).", "BoltzTraP2, band interpolation and Boltzmann transport, 2 runs (6 atoms, 6 bands): 12 s (231 irreducible k-points) and 13 s (98 irreducible k-points) on 4 vCPUs (AMD EPYC).", "Together these used 6.1 vCPU-minutes."]}}